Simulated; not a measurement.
{"formula": "LiLuW2O8", "space_group": "P2/c", "property": "refractive index and optical absorption", "method": {"name": "r²SCAN by independent particles, moved to HSE06's gap, without excitons, local fields, phonons or spin–orbit coupling", "program": "our DFT code", "known_error": "In our tests on 54 crystals with direct gaps over 1.2 eV, it missed the refractive index measured below the gap by 3% on average, while Abbe numbers were about a quarter too high, and absorption near the edge was often only half the measured."}, "notes": ["If p, d or f levels of W form a band edge, spin–orbit coupling mixes them, which can brighten a weak or forbidden transition, though not one that parity forbids.", "r²SCAN puts lutetium's filled 4f level too high, so it may form the valence top here or mix into it, where a real crystal's doesn't.", "The onsets share the error of HSE06's gap. In our tests on 35 oxides of early transition metals to which it gave over 4 eV, HSE06's gap was always wider than the measured one, mostly an edge of absorption, by 1.0 eV on average.", "Coordinates of k are in the reciprocal axes of the conventional cell.", "The remaining notes are on the crystal's structure and ground state.", "In a wide-gap oxide of Ti, V, Nb, Ta, Mo or W, the gap in r²SCAN is typically 0 to 15% below the measured edge of absorption, by our tests."], "values": {"refractive_index_at_long_wavelengths": 2.1, "electronic_permittivity": 4.41, "refractive_index_at_589_nm": 2.15, "refractive_index_at_589_nm_by_polarisation": {"along b": 2.1, "nearly perpendicular to the bc plane": 2.14, "at 5° from c": 2.21}, "birefringence_at_long_wavelengths": 0.099, "birefringence_at_589_nm": 0.109, "abbe_number": 30, "onset_of_direct_absorption_at_1_per_μm_eV": 5.28, "onset_above_band_gap_eV": 0.17, "onset_of_direct_absorption_at_10_per_μm_eV": 5.33, "direct_absorption_at_589_nm_per_μm": 0, "efficiency_of_an_ideal_solar_cell_0.5_μm_thick_by_direct_absorption_percent": 0.0}, "structure": {"cell": {"a": 4.96, "b": 5.863, "c": 10.825, "beta": 115.05}, "sites": [["Li", "2e", 0, 0.2271, 0.25], ["Lu", "2f", 0.5, 0.8178, 0.25], ["W", "4g", 0.2654, 0.32, 0.0153], ["O", "4g", 0.1575, 0.3934, 0.5983], ["O", "4g", 0.2283, 0.1258, 0.1335], ["O", "4g", 0.2809, 0.136, 0.8865], ["O", "4g", 0.3446, 0.4056, 0.3885]], "relaxed_in": "r²SCAN", "starting_structure": "a calculated one from the Materials Project"}, "ground_state": {"method": "r²SCAN", "program": "our DFT code", "energy_above_hull_meV_per_atom": 0, "magnetic_order": "none"}, "notes_on_the_results": {"notes": ["Every transition is moved up by 1.08 eV, which makes the least direct gap 5.24 eV, as in HSE06. The band gap in HSE06 is 5.11 eV, and without phonons nothing is absorbed between the two.", "The transition across r²SCAN's least direct gap, at the zone-boundary point k = (0, 0.5, 0), is forbidden or nearly so: its Kane energy 2|p|²/m is under 0.01 eV. The first transition at that point whose mean Kane energy is 1 eV or more lies 0.48 eV higher. But absorption is strong just above that gap, so the transition across the least direct gap doesn't describe the edge.", "The polarisations' onsets lie close together: their spread, from where one reaches 1 per μm to where all do, is 0.07 eV.", "Up to 12 eV, the mean ε₂, smoothed, has peaks of 7.8 at 6.7 eV and 4.9 at 10.8 eV.", "The remaining notes are on the crystal's structure and ground state.", "An estimate puts this formula's other structure higher. It rests on a stored DFT result in VASP's r²SCAN, shifted by a fit to the scale of our DFT code's r²SCAN. Only the shift depends on a structure that a learned potential relaxed."]}, "run_times": {"this_property": ["Our DFT code, HSE06 single point with band energies (24 atoms, 16 k-points, bands at 7 k-points): 33 s on 16 vCPUs (AMD EPYC).", "Our DFT code, r²SCAN single point with independent-particle optics, 2 runs (24 atoms, 75 k-points): 39 s (1 k-point for the optics, 69 empty bands) and 9.7 min (95 empty bands) on 4 vCPUs (AMD EPYC).", "Together these used 50 vCPU-minutes."]}}